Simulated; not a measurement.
{"formula": "CaWO4", "space_group": "I4_1/amd", "property": "elastic stiffness", "method": {"name": "r²SCAN, from the stresses under strains of about 1% with the atoms relaxed, at 0 K", "program": "dft", "known_error": "In our tests of r²SCAN on semiconductors and insulators without moments, the bulk modulus was typically 6% from the measured one (167 crystals), and the shear modulus 4%, mostly too high (57)."}, "notes": ["The constants are the independent ones, in Voigt's notation, with x along a and y in the plane of a and b.", "The first three moduli are a polycrystal's, as Hill's means of Reuss's and Voigt's bounds, and they give the sound speeds and the Debye temperature. The hydrostatic bulk modulus is a single crystal's, in the limit of zero pressure. The minimum conductivity is Cahill's estimate of what vibrations alone would carry in the same solid fully disordered, at high temperature, and isn't the crystal's.", "An elastically stable crystal can still have unstable vibrations.", "The values leave out spin–orbit coupling.", "The remaining notes are on the crystal's structure and ground state.", "In a wide-gap oxide of Ti, V, Nb, Ta, Mo or W, the gap in r²SCAN is typically 0 to 15% below the measured edge of absorption, by our tests."], "caution": "Some of these results are doubtful; see the notes after them.", "structure": {"origin_choice": 2, "cell": {"a": 7.367, "c": 6.648}, "sites": [["Ca", "4a", 0, 0.75, 0.125], ["W", "4b", 0, 0.25, 0.375], ["O", "16h", 0, 0.06, 0.2103]], "relaxed_in": "r²SCAN", "starting_structure": "a guess, made by putting other elements into a known structure and scaling its cell"}, "values": {"bulk_modulus_GPa": 80.8, "shear_modulus_GPa": 29.2, "young_modulus_GPa": 78.3, "poisson_ratio": 0.34, "elastically_stable": true, "elastic_constants_GPa": {"C11": 155, "C12": 35.8, "C13": 47.7, "C33": 154, "C44": 24.2, "C66": 11.5}, "density_g_per_cm3": 5.3, "hydrostatic_bulk_modulus_GPa": 80.8, "bulk_modulus_bounds_GPa": [80.8, 80.8], "shear_modulus_bounds_GPa": [24.3, 34.2], "universal_anisotropy_index": 2.1, "bulk_over_shear_modulus": 2.76, "young_moduli_along_x_y_z_GPa": [137, 137, 130], "linear_compressibilities_along_x_y_z_per_TPa": [4.27, 4.27, 3.84], "longitudinal_sound_speed_km_per_s": 4.75, "transverse_sound_speed_km_per_s": 2.35, "mean_sound_speed_km_per_s": 2.64, "debye_temperature_K": 318, "minimum_lattice_thermal_conductivity_W_per_m_K": 0.86}, "measured": ["Measured on CaWO4 (I41/a): Debye temperature 355 K.", "Measured on CaWO4 (tetragonal, I41/a): Debye temperature 349.1 K (293 K, from elastic constants, Hill average of measured adiabatic single-crystal elastic constants).", "Measured on CaWO4 (tetragonal, I41/a): Debye temperature 349.1 K (293 K, from elastic constants, Hill average of single-crystal elastic constants).", "Measured on CaWO4 (tetragonal, I41/a): Poisson's ratio 0.299 (293 K, Hill average of single-crystal elastic constants).", "Measured on CaWO4 (tetragonal, I41/a): Poisson's ratio 0.293 (295 K, Hill average of single-crystal elastic constants).", "Measured on CaWO4 (tetragonal, I41/a): Poisson's ratio 0.299 (293 K, Hill average of measured adiabatic single-crystal elastic constants).", "Measured on CaWO4 (I41/a): Young's modulus 96 GPa.", "Measured on CaWO4 (I41/a): bulk modulus 78 GPa.", "Measured on CaWO4 (I41/a): density 6060 kg/m³.", "Measured on CaWO4 (scheelite, I41/a): density 6.1 g/cm³ (synthetic).", "Measured on CaWO4 (I41/a): density 6.062 g/cm³ (293 K).", "Measured on CaWO4 (tetragonal, I41/a): longitudinal speed of sound 4.697 km/s (293 K, Hill average of single-crystal elastic constants).", "Measured on CaWO4 (tetragonal, I41/a): longitudinal speed of sound 4.553 km/s (295 K, Hill average of single-crystal elastic constants).", "Measured on CaWO4 (tetragonal, I41/a): longitudinal speed of sound 4.553 km/s (295 K, Hill average of measured adiabatic single-crystal elastic constants).", "Measured on CaWO4 (scheelite, I41/a): shear modulus 37.4 GPa (single crystal, 298 K, isotropic average).", "Measured on CaWO4 (tetragonal, I41/a): shear modulus 37.23 GPa (293 K, Hill average of measured adiabatic single-crystal elastic constants).", "Measured on CaWO4 (tetragonal, I41/a): transverse speed of sound 2.472 km/s (293 K, Hill average of measured adiabatic single-crystal elastic constants).", "Measured on CaWO4 (tetragonal, I41/a): transverse speed of sound 2.466 km/s (293 K, Hill average of single-crystal elastic constants)."], "ground_state": {"method": "r²SCAN", "program": "dft", "energy_above_hull_meV_per_atom": 55, "magnetic_order": "none"}, "notes_on_the_results": {"notes": ["The crystal is so anisotropic that its polycrystal's shear modulus, and what follows from that, is only a rough guide.", "The remaining notes are on the crystal's structure and ground state.", "The crystal lies 55 meV per atom above another structure of this formula, a measured one (COD 9009627) in space group I4_1/a."]}, "run_times": {"this_property": ["r²SCAN relaxation in a fixed cell for the elastic constants, 4 runs (12 atoms, 5×5×5 k-mesh): from 8 s (4 steps) to 12 s (6 steps) on 16 vCPUs (AMD EPYC), summing to 40 s.", "r²SCAN relaxation in a fixed cell for the elastic constants (12 atoms, 5×5×5 k-mesh, 1 step): 10 s on 4 vCPUs (AMD EPYC).", "Together these used 11 vCPU-minutes."]}}